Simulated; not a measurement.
{"formula": "K2ZrGe2O7", "space_group": "C2/c", "property": "point defect", "of": {"defect": "Zr on Ge's site"}, "method": {"name": "r²SCAN supercell at one k-point, searched from several starting structures in PBEsol, relaxed in VASP, given its energies by single points in our DFT code, corrected for its size, and set against HSE06's band edges", "program": "VASP 6.6.1 for the supercells' structures, with our DFT code for their energies, our DFT code for the band edges and the permittivity, and pydefect 0.10.1 for the correction", "known_error": "This sort of defect wasn't checked systematically, but donors' levels deeper than 0.1 eV were 0.4 eV from measured ones on average, and anion vacancies' 0.6 eV, and localised holes were up to 0.8 eV too deep; formation energies were 0.5 eV off for Schottky and Frenkel pairs, nearly all in halides, and a like calculation of neutral oxygen vacancies was 0.8 eV off. All those tests but the oxygen vacancies' had VASP's energies for the supercells, and not our DFT code's. The cells weren't relaxed again in our DFT code, which would usually change the energies only slightly. A capture's relaxation and emission peak are more sensitive to that."}, "notes": ["Charges from +2 to −2 were calculated, in a supercell of 72 atoms whose images lie 9.7 Å apart. There, at one mean-value k-point, away from Γ, VASP relaxed 19 defect structures with PBEsol, and then, with r²SCAN, the best at each charge that the defect held. A relaxation stops, often at its first step in the second functional, once it is predicted to gain under 4 meV more in the first or 8 meV in the second, and that gain is counted. One that runs out of steps may have up to 50 meV left. The size correction (after Kumagai and Oba) uses a static permittivity of 10.4 to 13.9 by axis.", "Where Zr has a partly filled d or f shell, its levels are less sure, since r²SCAN misplaces such a shell.", "The remaining notes are on the crystal's structure and ground state.", "The gap in r²SCAN is typically 20 to 30% too narrow, by our tests."], "caution": "Some of these results are doubtful; see the notes after them.", "values": {"host_band_gap_eV": 5.94, "stable_charges": [1, 0, -2], "transition_levels": [{"charges": "+1/0", "above_valence_band_eV": 1.3, "below_conduction_band_eV": 4.64, "kind": "hole localised at the defect"}, {"charges": "0/-2", "above_valence_band_eV": 4.88, "below_conduction_band_eV": 1.06}], "formation_energy_with_fermi_level_at_valence_band_top_eV": {"+2": 0.52, "+1": -0.41, "0": 0.89, "-2": 10.65}, "formation_energy_with_fermi_level_in_mid_gap_eV": 0.89, "growth_for_these_energies": {"favours_the_defect": "most", "chemical_potentials_from_elements_at_0_K_eV": {"Zr": -9.03, "Ge": -4.03}, "in_equilibrium_with": ["solid ZrO₂ from the Materials Project", "solid K₄Zr₅O₁₂ from the Materials Project"]}, "opposite_growth": {"chemical_potentials_from_elements_at_0_K_eV": {"Zr": null, "Ge": null}, "in_equilibrium_with": null, "adds_to_formation_energy_eV": null}, "unpaired_electrons": {"+1": 1, "0": 0, "-2": 0}, "capture_of_a_carrier": {"charge_before": 1, "captures": "electron", "zero_phonon_line_eV": 4.63, "relaxation_energy_eV": 1.4, "mean_phonon_energy_meV": 53, "huang_rhys_factor": 26.4, "classical_barrier_to_nonradiative_capture_eV": 1.87, "emission_peak_if_radiative_eV": 3.24, "emission_width_at_300_K_eV": 0.73}}, "structure": {"cell": {"a": 9.992, "b": 5.56, "c": 12.964, "beta": 105.21}, "sites": [["K", "8f", 0.1502, 0.2088, 0.6795], ["Zr", "4c", 0.25, 0.25, 0], ["Ge", "8f", 0.0363, 0.2811, 0.3781], ["O", "4e", 0, 0.1391, 0.25], ["O", "8f", 0.1221, 0.4488, 0.8716], ["O", "8f", 0.1268, 0.3404, 0.1022], ["O", "8f", 0.1319, 0.0599, 0.4587]], "relaxed_in": "r²SCAN", "starting_structure": "a measured one from the Crystallography Open Database"}, "ground_state": {"method": "r²SCAN", "program": "our DFT code", "energy_above_hull_meV_per_atom": 0, "magnetic_order": "none"}, "notes_on_the_results": {"notes": ["Aligned by the mean electrostatic potential, HSE06's valence-band top lies 0.79 eV below r²SCAN's, and its conduction-band bottom 0.32 eV above r²SCAN's, whose gap is 4.83 eV with the supercell's settings. Unless it is said below, a deep level stays put while those edges move, so its depth changes by that edge's shift.", "The formation energies and levels are from single points in our DFT code with r²SCAN, at the same k-point, on the structures that VASP relaxed: the perfect cell's and the defect's at charges of +2, +1, 0, −1 and −2, and also as the trapped hole distorts it. The elements' energies are our DFT code's too, as the chemical potentials are. The structures, the spins, the orbitals that decide which states count and the relaxation that follows a capture are VASP's. So are r²SCAN's own gap and band edges above, and the energy by which the perfect crystal traps a carrier, which therefore compares only roughly with the energies here.", "At the level (+1/0) the hole is localised on a single O (one with 2 K and 2 Zr neighbours). Its energy is taken from the orbital that it empties, in the distorted cell with that orbital filled, since r²SCAN would spread it out, and moves with the valence-band top from r²SCAN to HSE06. The level (0/−2) takes more than one electron at once (negative U), and there the charge −1 lies 1.48 eV higher.", "At a charge of 0, it has 5 O at 1.95 to 2.35 Å, where Ge had 4 O at 1.73 to 1.79 Å, and lies 0.4 Å off the site, and one O atom has moved 0.7 Å towards the defect's site. At a charge of −2, it has 5 O at 1.98 to 2.08 Å, where Ge had 4 O at 1.73 to 1.79 Å, and lies 0.4 Å off the site, and one O atom has moved 1.7 Å towards the defect's site. At a charge of +1 the defect has the localised hole. 69% of its orbital is on one O, with 9% on another O nearby. The first O's 2 bonds to Zr, of 1.95 to 2.00 Å, lengthen by between 0.10 and 0.19 Å, and its 2 bonds to K, of 2.95 to 3.30 Å, change by between −0.14 and +0.30 Å. The O moves 0.23 Å relative to those neighbours.", "At a charge of +1 the defect can capture an electron from the conduction-band bottom, which frees 4.63 eV. The atoms then move, by 3.7 amu^½ Å in mass-weighted distance, and give 1.40 eV to phonons, so the emission peaks at 3.24 eV. Of that relaxation, 0.41 eV is the correction for the cell's size, mostly for the ions' polarisation beyond it. The motion and its forces are only those within the cell. By the forces that set off that motion, the phonons' mean energy is 53 meV, and so the Huang–Rhys factor is 26. That makes the band 0.64 eV wide at half its height in the cold, and 0.73 eV at 300 K. The two states' parabolas cross 1.9 eV up, which is the classical barrier to capture without light. Any error in HSE06's gap passes into these energies. Stiff modes rule the phonons' mean energy, so the Huang–Rhys factor is a lower bound. This isn't the light of a transition within Zr's own d or f shells, which wasn't calculated. The electron is taken from its band's edge, though by this method it first traps itself in this crystal, by 0.70 eV, which would lower the zero-phonon line by as much. In our tests in GaN, this method's emission peaks were 0.15 to 0.9 eV too low.", "By this method a hole also traps itself in the perfect crystal, by 1.11 eV, so no more than the rest of its depth binds it to the defect.", "With the Fermi level at the valence-band top, the formation energy is 7.25 eV at a charge of −1. By these runs that charge is never stable.", "O₂ is taken as no richer than at 1000 K and 1 bar, and all else is at 0 K. With the Fermi level less than 0.41 eV above the valence-band top, or less than 0.62 eV below the conduction-band bottom, its energy is below zero, so it would form until it had pushed the Fermi level back. The supercell's shape and volume were held, and the strain around this Zr reaches its images, so the formation energies may be too high or too low.", "By this method, but for the move of the conduction-band bottom to HSE06's, the last electron at a charge of −2 is bound hardly more deeply, if at all, than one that traps itself in the perfect crystal, which gains 0.70 eV with its self-interaction avoided. So it may belong or pass to the host, and that charge may not be stable. Each charge's spin was chosen at a k-point that splits degenerate levels, and in PBEsol unless another came close there, so a higher one may be the true one. An electron that might trap itself beside it wasn't sought. Only the nearest neighbours are listed, so longer bonds may be left out. HSE06 often makes so wide a gap too narrow, by a few tenths of an eV or, in the widest, by over 2 eV, so levels may lie further from one edge or both than is given, and one just inside the true gap may be missed. The edges' error also passes into the formation energies of charged states, and of those with a shallow or localised carrier.", "A further or more stable competing phase may rule out the chemical potentials that this study found for the opposite growth, so those potentials aren't given."]}, "run_times": {"this_property": ["Our DFT code, r²SCAN single point, 8 runs: from 12 s (24 atoms, 32 k-points) to 69 s (72 atoms, 1 k-point, spin-polarised, charged cell) on 4 vCPUs, summing to 4.9 min.", "Our DFT code, HSE06 single point with band energies (24 atoms, 15 k-points, bands at 2 k-points): 73 s on 16 vCPUs (Intel Xeon).", "Our DFT code, r²SCAN single point with band energies (24 atoms, 54 k-points, bands at 4 k-points): 30 s on 4 vCPUs (Intel Xeon).", "Our DFT code, r²SCAN DFPT Γ-point phonons, permittivity and Born charges with their ground state (24 atoms, 32 k-points, further k-points of its own for the field's response): 41 s on 16 vCPUs (AMD EPYC).", "pydefect, finite-size charge corrections, 26 runs: 2 to 6 s each on 4 vCPUs, summing to 74 s.", "Our DFT code, r²SCAN single point with band energies (24 atoms, 54 k-points, bands at 13 k-points): 34 s on 4 vCPUs (Intel Xeon).", "Its runs, timed or not, include those on the perfect crystal, and any on an element, but not those behind its hull of competing phases."]}}